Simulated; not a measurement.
{"formula": "NbPdS2", "space_group": "P6_3/mmc", "property": "electric field gradients and quadrupole couplings", "method": {"name": "r²SCAN", "program": "dft", "known_error": "In our tests on 74 crystals, 83 quadrupole couplings of various elements lay typically 10% from the measured ones, and within 25% four times in five, though small ones can be far off."}, "notes": ["The gradients are for atoms at rest. Vzz is the tensor's principal value of largest size. A coupling is the size of eQVzz/h, for the isotope's tabulated quadrupole moment Q (Stone, IAEA, INDC(NDS)-0833, 2021)."], "caution": "Some of these results are doubtful; see the notes after them.", "structure": {"cell": {"a": 3.277, "c": 15.456}, "sites": [["Pd", "2a", 0, 0, 0], ["Nb", "2c", "1/3", "2/3", 0.25], ["S", "4e", 0, 0, 0.148]], "relaxed_in": "r²SCAN", "starting_structure": "a calculated one from the Alexandria database"}, "values": {"sites": {"Pd": {"Vzz_1e21_V_per_m2": null}, "Nb": {"Vzz_1e21_V_per_m2": -8.09, "asymmetry": 0.0, "Vzz_axis": "along c", "isotope": "93Nb", "quadrupole_coupling_size_MHz": 62.6, "highest_NQR_line_MHz": 10.4}, "S": {"Vzz_1e21_V_per_m2": 2.57, "asymmetry": 0.0, "isotope": "33S", "quadrupole_coupling_size_MHz": 4.31, "highest_NQR_line_MHz": 2.16}}}, "ground_state": {"method": "r²SCAN", "program": "dft", "energy_above_hull_meV_per_atom": 50, "magnetic_order": "none"}, "notes_on_the_results": {"notes": ["In 10²¹ V/m², Vzz comes out as −2.61 (asymmetry 0.00) at Pd. That isn't given as a value, since it's what is left of large parts that cancel, on which our codes have disagreed.", "By Löwdin's projections, Nb's d orbitals hold 4.21 electrons, and dxy + dx²−y² − (dxz + dyz)/2 − dz² is −0.10, with z along the axis of Vzz. These counts move charge from anions to cations, so they compare only between sites with like neighbours, and to about 0.03 electron. A positive imbalance makes Vzz more positive, but uneven p orbitals, which aren't counted, often outweigh it.", "At S, a coarser mesh of k-points may change the gradient by up to a quarter, or by 0.04 × 10²¹ V/m² where it is small."]}, "run_times": {"this_property": ["r²SCAN single point with electric field gradients (8 atoms, 3,750 k-points): 12 s on 16 vCPUs (AMD EPYC).", "r²SCAN single point with electric field gradients (8 atoms, 1,805 k-points): 17 s on 4 vCPUs (Intel Xeon).", "r²SCAN single point (8 atoms, 900 k-points): 20 s on 4 vCPUs (Intel Xeon).", "Together these used 5.7 vCPU-minutes."]}}